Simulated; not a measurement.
{"material": "amorphous SiO₂/largely crystalline HfO₂ with an oxide layer of Sr", "family": "dipole layers between amorphous silica and largely crystalline hafnia", "design": {"dopant": "Sr", "codopant": null, "share": 50}, "added_cations_1e14_per_cm2": {"Sr": 7.26}, "method": "Learned potentials made this structure. NEP89 quenched the two films, and PET-MAD relaxed them, and then, with every mass set to 25 u, melted the middle of the stack at 5000 K, held it at 3200 K for 4.5 ps, cooled it to 1400 K in 9 ps and then to 100 K, and relaxed it. r²SCAN at 500 eV (PAW, Γ point, dipole correction) then relaxed it for up to 12 steps, towards 0.12 eV/Å. Atoms tagged 0 stayed where the potentials put them, and those tagged 2 moved as one body. The undoped stacks' and crystalline oxides' values were calculated beforehand in the DFT code, with the same PAW files. A threshold shift is the vacuum step of a blank, which is the same stack with a layer of HfO₂, less this stack's.", "check_against_measurements": "This method missed its check: for six elements, differences between mean shifts were 0.32 V off, where 0.25 was allowed and predicting no change gives 0.44. That supports a large change's direction, and not its size. The other quantities are unchecked. Measured with Sr alone, in other stacks: the most negative of five caps of unknown dose (Kirsch et al., Applied Physics Letters, 2008), whose shifts were 0.25 to 0.6 V in size (Sivasubramani et al., VLSI Symposium 2007).", "limits": "There is no silicon channel, gate metal or fixed charge, and the layer was put at the interface by hand. The potentials have no explicit long-range electrostatics. PET-MAD's energies favour large dipoles more than r²SCAN's do, so it probably exaggerates differences between layers. The slab's free faces can set its gap. The melt's height is fixed by an assumed volume for each oxide, which the added thickness mostly repeats.", "note": "This is one small glass. Its step scatters from glass to glass by 0.6 to 1.2 V, depending on the layer, so only the mean of many is a prediction. A state's shares are as the DFT code divides it among the atoms, and another division would give other shares.", "zero_of_the_shifts": "The blank only adds HfO₂ to HfO₂, which should shift nothing, yet its vacuum step lies 0.26 ± 0.05 V from that of the stack with no layer, for an unknown cause. So the zero of these shifts is unsure by about that much, and those from the blank were mostly more negative than the measured ones.", "threshold_shift_of_all_cells_V": {"mean": -1.185, "standard_error": 0.085, "cells": 127, "mean_from_the_stack_with_no_layer": -0.909}, "r2SCAN": {"vacuum_step_hafnia_less_silica_eV": 0.035, "slab_gap_eV": 4.099, "highest_filled_state_shares": {"O": 0.95, "Si": 0.0, "Hf": 0.04, "Sr": 0.0}, "lowest_empty_state_shares": {"O": 0.71, "Si": 0.23, "Hf": 0.02, "Sr": 0.04}, "threshold_shift_V": -1.45, "largest_force_left_eV_per_angstrom": 1.089, "dopants": {"Sr": {"effective_coordination_number": 5.99, "oxygen_bond_angstrom": 2.572, "share_of_its_oxygens_on_Si": 0.41, "share_of_its_oxygens_on_Hf": 0.82}}, "Si_O_Si_bridges": 42, "oxygens_on_one_Si": 12, "O_O_bonds": 0}, "structure_from_the_learned_potentials": {"cell_angstrom": [10.5, 10.5, 29.0], "elements": "O O O O O Si Si O Si Si Si O Si Si O O O Si O Si Si O O Si Si Si O O O O O Si O O O O O O O O Si O O O Si O O O O O O O O Si O O O Si Si O Si Si Si O Si O Si O O O O O Hf O O O Hf O Hf O O O O O O O Hf O O O Hf Hf O O O O Hf O O O O O O Hf Hf O Hf O Hf O O Hf O O Hf Hf O O Hf O Hf O Hf O Hf O Hf O O Hf O Hf O O Hf O O O O O O O Hf Hf O O Sr O Sr Sr Sr O O Sr Sr O O O Sr Sr", "tags": "1010110000001111001011010011000100110011101000010101110010110100101101102112222212121122122122212121111111122221112221122112111222121212212112111111111111111111", "positions_angstrom": [[9.411, 7.323, 10.384], [6.463, 9.793, 5.33], [8.614, 5.797, 12.435], [7.145, 3.904, 5.711], [3.563, 5.319, 12.582], [9.352, 0.719, 9.093], [5.062, 9.721, 6.168], [4.737, 3.018, 6.254], [2.286, 0.317, 6.248], [1.471, 7.931, 7.517], [6.609, 5.971, 8.603], [3.157, 4.156, 7.984], [3.89, 5.684, 11.042], [8.614, 5.973, 10.809], [1.17, 8.109, 9.133], [2.07, 4.79, 15.534], [5.326, 6.929, 8.229], [5.747, 4.28, 6.446], [2.872, 8.089, 13.261], [3.699, 2.698, 7.444], [0.079, 8.474, 10.276], [4.759, 4.36, 10.437], [3.79, 0.089, 5.612], [5.587, 1.469, 15.048], [8.681, 3.822, 6.279], [6.807, 9.943, 8.597], [9.907, 9.93, 9.903], [4.628, 7.122, 10.878], [4.597, 8.189, 6.058], [6.177, 4.528, 7.997], [0.676, 4.201, 8.623], [4.266, 2.809, 10.12], [8.748, 3.639, 7.899], [8.982, 10.395, 5.391], [9.335, 4.602, 10.331], [7.104, 5.965, 10.167], [1.889, 9.407, 6.959], [8.011, 6.479, 7.882], [9.857, 2.122, 9.823], [7.712, 0.711, 9.114], [2.159, 4.324, 9.239], [4.516, 2.015, 8.663], [6.125, 0.286, 15.995], [9.978, 0.842, 7.607], [9.97, 1.032, 5.991], [5.452, 10.163, 7.707], [8.366, 7.775, 5.568], [2.581, 3.02, 10.219], [2.732, 6.909, 7.264], [0.658, 8.586, 11.782], [0.962, 0.732, 5.384], [2.878, 1.146, 12.713], [4.902, 1.872, 11.258], [1.361, 8.664, 13.284], [9.45, 2.54, 5.632], [2.49, 1.681, 7.121], [6.476, 8.218, 12.446], [7.912, 9.303, 5.909], [5.546, 8.485, 11.178], [6.401, 9.005, 9.862], [9.066, 6.73, 6.623], [9.682, 4.968, 13.553], [4.341, 6.862, 6.919], [4.889, 5.607, 6.014], [4.353, 0.688, 12.232], [9.337, 5.275, 5.941], [9.75, 3.616, 9.141], [4.507, 9.748, 11.502], [0.046, 7.358, 6.953], [2.508, 5.633, 10.118], [4.073, 2.057, 15.457], [7.828, 9.237, 7.543], [9.482, 9.432, 22.13], [4.279, 6.342, 15.064], [6.784, 6.528, 18.377], [0.094, 0.682, 21.85], [6.813, 7.682, 23.221], [5.662, 2.432, 23.66], [4.222, 2.43, 22.141], [2.854, 9.424, 23.603], [1.358, 2.026, 15.492], [0.41, 5.933, 23.666], [3.299, 7.157, 17.751], [5.662, 5.936, 23.66], [5.284, 8.447, 16.93], [9.726, 2.432, 20.001], [6.814, 4.183, 23.226], [2.852, 5.927, 23.614], [4.424, 9.463, 19.896], [0.095, 4.18, 21.854], [9.479, 2.432, 22.133], [3.649, 9.285, 17.825], [2.816, 0.681, 21.655], [5.342, 4.18, 21.844], [2.853, 2.423, 23.619], [7.191, 7.576, 15.488], [9.48, 5.932, 22.129], [6.944, 1.812, 19.012], [0.41, 2.43, 23.67], [9.754, 0.681, 17.809], [6.648, 2.576, 14.681], [9.22, 4.479, 17.561], [9.36, 9.36, 20.045], [2.531, 0.729, 14.772], [2.375, 6.116, 14.115], [6.541, 5.052, 16.246], [8.164, 7.685, 19.482], [5.343, 7.678, 21.835], [4.225, 5.928, 22.14], [2.82, 7.668, 21.654], [8.101, 2.436, 23.598], [5.003, 6.297, 16.986], [8.922, 7.798, 17.56], [4.158, 6.008, 20.076], [1.562, 7.678, 23.24], [1.56, 4.177, 23.246], [8.07, 4.182, 21.641], [1.179, 5.74, 19.363], [7.302, 9.227, 16.693], [8.07, 0.686, 21.641], [6.81, 0.683, 23.224], [9.168, 5.993, 19.97], [5.27, 0.799, 19.484], [8.101, 9.433, 23.591], [2.536, 7.046, 19.606], [4.364, 2.395, 20.095], [8.197, 5.993, 16.682], [2.817, 4.17, 21.662], [0.411, 9.43, 23.667], [4.227, 9.429, 22.132], [7.182, 9.643, 18.727], [1.562, 0.678, 23.242], [1.891, 9.017, 18.807], [0.098, 7.683, 21.846], [10.36, 4.288, 19.158], [5.662, 9.432, 23.654], [8.102, 5.936, 23.593], [3.883, 0.791, 18.048], [8.072, 7.68, 21.638], [4.202, 4.473, 17.492], [2.815, 9.703, 15.983], [5.34, 0.682, 21.839], [8.602, 0.693, 19.355], [2.71, 3.417, 16.744], [0.735, 5.181, 13.062], [9.444, 3.386, 13.563], [1.614, 1.075, 19.528], [9.15, 5.715, 14.881], [0.993, 2.769, 12.422], [9.063, 2.011, 15.753], [5.952, 4.215, 19.44], [1.394, 3.224, 18.213], [1.03, 10.138, 13.856], [4.977, 8.593, 14.439], [6.111, 4.802, 13.973], [5.143, 0.55, 13.662], [0.714, 7.574, 14.321], [8.739, 9.897, 15.489], [8.669, 8.195, 13.713], [0.305, 9.157, 16.772]]}, "structure_after_r2SCAN": {"cell_angstrom": [10.5, 10.5, 29.0], "elements": "O O O O O Si Si O Si Si Si O Si Si O O O Si O Si Si O O Si Si Si O O O O O Si O O O O O O O O Si O O O Si O O O O O O O O Si O O O Si Si O Si Si Si O Si O Si O O O O O Hf O O O Hf O Hf O O O O O O O Hf O O O Hf Hf O O O O Hf O O O O O O Hf Hf O Hf O Hf O O Hf O O Hf Hf O O Hf O Hf O Hf O Hf O Hf O O Hf O Hf O O Hf O O O O O O O Hf Hf O O Sr O Sr Sr Sr O O Sr Sr O O O Sr Sr", "tags": "1010110000001111001011010011000100110011101000010101110010110100101101102112222212121122122122212121111111122221112221122112111222121212212112111111111111111111", "positions_angstrom": [[9.304, 7.343, 10.151], [6.463, 9.793, 5.33], [8.57, 5.963, 12.338], [7.145, 3.904, 5.711], [3.471, 5.305, 12.565], [9.344, 0.74, 9.096], [5.062, 9.721, 6.168], [4.737, 3.018, 6.254], [2.286, 0.317, 6.248], [1.471, 7.931, 7.517], [6.609, 5.971, 8.603], [3.157, 4.156, 7.984], [3.852, 5.681, 11.04], [8.574, 6.012, 10.73], [1.164, 8.127, 9.119], [2.213, 4.223, 14.954], [5.326, 6.929, 8.229], [5.747, 4.28, 6.446], [2.735, 8.035, 13.036], [3.699, 2.698, 7.444], [0.001, 8.452, 10.204], [4.723, 4.367, 10.43], [3.79, 0.089, 5.612], [5.457, 1.286, 14.862], [8.681, 3.822, 6.279], [6.807, 9.943, 8.597], [9.9, 9.944, 9.876], [4.592, 7.1, 10.825], [4.597, 8.189, 6.058], [6.177, 4.528, 7.997], [0.676, 4.201, 8.623], [4.258, 2.816, 10.116], [8.748, 3.639, 7.899], [8.982, 10.395, 5.391], [9.306, 4.637, 10.299], [7.05, 5.957, 10.152], [1.889, 9.407, 6.959], [8.011, 6.479, 7.882], [9.833, 2.14, 9.809], [7.702, 0.716, 9.102], [2.155, 4.316, 9.238], [4.516, 2.015, 8.663], [5.678, 0.158, 15.977], [9.978, 0.842, 7.607], [9.97, 1.032, 5.991], [5.452, 10.163, 7.707], [8.366, 7.775, 5.568], [2.572, 3.014, 10.204], [2.732, 6.909, 7.264], [0.422, 8.44, 11.758], [0.962, 0.732, 5.384], [2.795, 1.081, 12.477], [4.911, 1.869, 11.234], [1.235, 8.58, 13.194], [9.45, 2.54, 5.632], [2.49, 1.681, 7.121], [6.353, 8.315, 12.379], [7.912, 9.303, 5.909], [5.47, 8.485, 11.08], [6.415, 8.959, 9.81], [9.066, 6.73, 6.623], [9.534, 5.07, 13.421], [4.341, 6.862, 6.919], [4.889, 5.607, 6.014], [4.283, 0.611, 12.063], [9.337, 5.275, 5.941], [9.745, 3.631, 9.146], [4.399, 9.738, 11.231], [0.046, 7.358, 6.953], [2.48, 5.634, 10.102], [3.993, 2.052, 15.062], [7.828, 9.237, 7.543], [9.375, 9.67, 21.747], [3.876, 6.377, 15.219], [6.671, 6.665, 18.337], [-0.012, 0.92, 21.468], [6.707, 7.92, 22.838], [5.556, 2.67, 23.277], [4.116, 2.668, 21.758], [2.747, 9.662, 23.22], [1.172, 1.765, 15.356], [0.303, 6.171, 23.283], [2.835, 7.423, 17.356], [5.556, 6.174, 23.277], [5.134, 8.356, 16.924], [9.451, 2.633, 19.656], [6.708, 4.421, 22.843], [2.746, 6.165, 23.231], [4.252, 9.806, 19.464], [-0.011, 4.419, 21.471], [9.373, 2.671, 21.75], [3.491, 9.419, 17.489], [2.71, 0.919, 21.272], [5.236, 4.418, 21.461], [2.747, 2.661, 23.236], [7.056, 7.662, 15.253], [9.374, 6.171, 21.746], [6.769, 1.898, 18.452], [0.304, 2.668, 23.287], [9.649, 0.816, 17.555], [6.571, 2.372, 14.666], [8.874, 4.544, 17.407], [9.324, 9.584, 19.7], [2.394, 0.64, 14.481], [2.217, 6.096, 14.117], [6.193, 5.23, 16.337], [8.075, 7.869, 19.177], [5.237, 7.917, 21.452], [4.119, 6.166, 21.757], [2.713, 7.906, 21.272], [7.995, 2.674, 23.215], [4.626, 6.333, 17.389], [8.782, 7.894, 17.249], [4.037, 6.373, 19.38], [1.456, 7.916, 22.857], [1.454, 4.415, 22.863], [7.964, 4.42, 21.258], [1.028, 5.899, 18.965], [7.13, 9.251, 16.476], [7.963, 0.924, 21.258], [6.704, 0.921, 22.841], [9.09, 6.171, 19.661], [4.981, 1.132, 18.942], [7.995, 9.671, 23.208], [2.22, 7.321, 19.259], [4.389, 2.74, 19.722], [7.921, 6.111, 16.441], [2.711, 4.408, 21.279], [0.305, 9.668, 23.284], [4.12, 9.667, 21.749], [7.098, 9.722, 18.481], [1.456, 0.916, 22.859], [1.697, 9.252, 18.514], [-0.008, 7.921, 21.463], [10.193, 4.435, 18.861], [5.556, 9.67, 23.271], [7.996, 6.174, 23.21], [3.365, 1.173, 17.634], [7.966, 7.918, 21.256], [3.938, 4.368, 17.267], [2.824, 9.639, 15.612], [5.234, 0.92, 21.456], [8.409, 0.827, 19.018], [2.626, 3.093, 16.65], [0.569, 5.378, 12.932], [9.407, 3.47, 13.402], [1.232, 1.075, 19.211], [9.033, 5.731, 14.801], [1.139, 3.061, 12.62], [8.944, 2.169, 15.543], [6.48, 4.249, 19.185], [1.132, 3.29, 17.949], [0.863, 10.077, 13.681], [4.807, 8.375, 14.36], [5.026, 4.316, 14.491], [5.074, 0.382, 13.481], [0.664, 7.61, 14.395], [8.451, 10.063, 15.267], [8.499, 8.318, 13.487], [0.13, 9.306, 16.414]]}, "run_times": ["melt and quench of 2 cells with the learned potential PET-MAD, 64 runs (160 atoms): 2,060 to 5,392 s each on 4 vCPUs (AMD EPYC, Intel Xeon).", "r²SCAN relaxation, 127 runs (160 atoms): 83 to 706 s each on 16 vCPUs (AMD EPYC, Intel Xeon).", "HSE06 single point, 4 runs (160 atoms): 406 to 810 s each on 16 vCPUs (AMD EPYC, Intel Xeon)."]}